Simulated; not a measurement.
{"material": "amorphous Ta₀.₆Zr₀.₄O₂.₃ on 4H-SiC", "family": "amorphous insulators on GaN and silicon carbide", "design": {"channel": "4H-SiC", "host": "Ta", "guest": "Zr", "share": 0.4, "nitrogen": 0}, "what": "one cell of amorphous Ta₀.₆Zr₀.₄O₂.₃", "formula": "Ta18Zr12O69", "method": "Quenched from the melt with the learned potential PET-MAD, which also gave the vibrations, and relaxed with its cell in r²SCAN (our DFT code). The gap with vibrations is from one snapshot, so its difference from the gap at rest is noisy. A gap is at Γ. It passes over one filled level for every 20 anions, and up to as many empty ones that are spread over fewer than ten atoms. The optical permittivity is from r²SCAN in VASP.", "check_against_measurements": {"summary": "Barriers for holes were compared with 18 photoemission values from three groups, mostly of simple oxides on GaN. A change of insulator within one group's values was 0.63 eV off, against 1.03 eV for predicting no change, but among the metal oxides alone it was hardly better than predicting no change. Barriers for electrons failed the same check (1.6 eV off, no better than no change), and oxynitrides, the interface's own dipole and the other properties are unchecked.", "properties": {"barrier for holes": {"bar": "missed, with an error in a change of 0.63 eV, where 0.5 was allowed and predicting no change gives 1.03", "least_change_taken_as_resolved": "0.65 eV"}}, "failed": {"barrier for electrons": "an error in a change of 1.63 eV, against a bar of 0.50 and 1.60 for predicting no change"}}, "known_limit": "Against 12 measured cases on GaN and SiC, ten of this method's conduction edges were within about 0.8 eV, as often high as low. MgO's was about 3 eV too low, and that of an oxide of Al and Ti 1.5 eV too high. So a change in the barrier for electrons between insulators was no better than predicting none.", "caveats": ["By our own rule, a cell is partly crystallised if its cations' strongest Bragg peak is over half a perfect crystal's. Glassy ones have 0.15 to 0.4 of it, and some lie between.", "The hybrid's gaps of these glasses can miss those of real films by about 2 eV either way. Silica's is 9.9 eV against a measured 8.9 (Afanas'ev and Stesmans, 2000), and MgO's barriers on GaN are 2.3 eV for holes and 0.1 for electrons, against a measured 1.2 and 2.8 (Supardan and colleagues, 2019)."], "quench_ps": 13.8, "partly_crystallised": false, "density_g_cm3": 6.349, "optical_permittivity_zz": 3.972, "gap_ev": {"r2scan": 4.155, "hse06": 5.245, "dielectric_dependent_pbe0": 6.031, "dielectric_dependent_pbe0_with_vibrations": 5.671}, "cations": {"Ta": {"anions_around": 5.722, "median_bond_angstrom": 1.964}, "Zr": {"anions_around": 6.333, "median_bond_angstrom": 2.129}}, "largest_force_left_ev_angstrom": 0.039, "structure_from_learned_potential": {"lattice_angstrom": [[11.26, 0.0, 0.0], [0.0, 11.26, 0.0], [0.0, 0.0, 11.26]], "sites_fractional": [["Ta", 0.8228, 0.9654, 0.583], ["Ta", 0.4282, 0.8112, 0.2096], ["Ta", 0.8277, 0.765, 0.9898], ["Zr", 0.9282, 0.5625, 0.234], ["Zr", 0.9614, 0.8923, 0.264], ["O", 0.8027, 0.3357, 0.4901], ["O", 0.1348, 0.764, 0.4605], ["Ta", 0.5124, 0.2281, 0.2535], ["O", 0.8565, 0.805, 0.6228], ["O", 0.4159, 0.081, 0.717], ["O", 0.1446, 0.287, 0.2513], ["O", 0.591, 0.5443, 0.946], ["O", 0.8559, 0.6378, 0.0831], ["Ta", 0.0552, 0.9956, 0.9732], ["O", 0.2436, 0.1554, 0.4098], ["O", 0.4951, 0.4521, 0.7104], ["O", 0.2824, 0.3985, 0.7651], ["O", 0.099, 0.6583, 0.9163], ["O", 0.5104, 0.6515, 0.2315], ["O", 0.7534, 0.3667, 0.0078], ["O", 0.76, 0.0992, 0.0407], ["O", 0.1801, 0.9651, 0.8731], ["Ta", 0.0075, 0.6295, 0.7784], ["O", 0.4906, 0.6854, 0.7642], ["Zr", 0.299, 0.8054, 0.5481], ["O", 0.9585, 0.3058, 0.6585], ["Zr", 0.2022, 0.5741, 0.029], ["Zr", 0.1895, 0.6602, 0.313], ["O", 0.2549, 0.4932, 0.3104], ["O", 0.228, 0.3947, 0.0176], ["O", 0.0577, 0.4891, 0.1279], ["O", 0.9592, 0.11, 0.9087], ["O", 0.4439, 0.7852, 0.04], ["O", 0.5858, 0.5133, 0.4561], ["O", 0.9332, 0.25, 0.1389], ["Zr", 0.2165, 0.0809, 0.2247], ["Zr", 0.5177, 0.0521, 0.5448], ["O", 0.9374, 0.5731, 0.604], ["O", 0.781, 0.2514, 0.8242], ["O", 0.5712, 0.8908, 0.2298], ["Zr", 0.5592, 0.3679, 0.5595], ["O", 0.8213, 0.0677, 0.7096], ["O", 0.6621, 0.9533, 0.5413], ["O", 0.7065, 0.3959, 0.6829], ["Ta", 0.2589, 0.014, 0.7308], ["Ta", 0.5249, 0.6922, 0.9262], ["Zr", 0.1029, 0.3048, 0.7764], ["O", 0.3468, 0.5973, 0.9098], ["Ta", 0.5963, 0.5273, 0.2918], ["O", 0.4342, 0.9055, 0.5113], ["O", 0.7527, 0.5649, 0.2767], ["Ta", 0.0997, 0.314, 0.0915], ["O", 0.5186, 0.2805, 0.8722], ["O", 0.92, 0.3903, 0.3215], ["O", 0.5494, 0.1166, 0.1406], ["O", 0.215, 0.9684, 0.5689], ["O", 0.1491, 0.1467, 0.062], ["Zr", 0.6562, 0.3922, 0.8605], ["Zr", 0.6996, 0.0218, 0.1875], ["O", 0.52, 0.1255, 0.3871], ["O", 0.8907, 0.7929, 0.3957], ["O", 0.9536, 0.8659, 0.9369], ["O", 0.3387, 0.7561, 0.3588], ["O", 0.0361, 0.7195, 0.2249], ["O", 0.9837, 0.9752, 0.5245], ["Ta", 0.8516, 0.2248, 0.3508], ["O", 0.8189, 0.8748, 0.1356], ["Ta", 0.8483, 0.2287, 0.9889], ["O", 0.8593, 0.6615, 0.8489], ["O", 0.0189, 0.5794, 0.4013], ["O", 0.7026, 0.2141, 0.2791], ["O", 0.318, 0.8607, 0.7249], ["O", 0.2549, 0.1853, 0.8321], ["O", 0.0716, 0.7449, 0.6777], ["O", 0.0088, 0.217, 0.4391], ["O", 0.3036, 0.627, 0.6137], ["O", 0.1633, 0.3792, 0.4986], ["O", 0.561, 0.3889, 0.2056], ["Ta", 0.2672, 0.3373, 0.3716], ["Ta", 0.1056, 0.0907, 0.4949], ["Ta", 0.3907, 0.261, 0.7677], ["O", 0.0119, 0.3182, 0.9319], ["O", 0.6268, 0.2021, 0.6082], ["O", 0.3295, 0.9498, 0.2033], ["O", 0.2669, 0.6829, 0.1499], ["O", 0.8583, 0.0504, 0.2866], ["O", 0.8126, 0.1282, 0.4966], ["O", 0.0803, 0.948, 0.1315], ["Ta", 0.977, 0.7226, 0.5254], ["Ta", 0.7943, 0.2376, 0.6473], ["O", 0.411, 0.2683, 0.6033], ["Ta", 0.369, 0.5579, 0.7448], ["O", 0.6665, 0.7841, 0.9421], ["Zr", 0.9829, 0.417, 0.4968], ["O", 0.1328, 0.1441, 0.6606], ["O", 0.3482, 0.2237, 0.223], ["O", 0.4351, 0.3456, 0.3998], ["O", 0.0763, 0.4796, 0.7607], ["O", 0.1001, 0.9996, 0.3392]]}, "structure_after_r2scan": {"lattice_angstrom": [[11.494, -0.125, -0.108], [-0.125, 10.84, -0.264], [-0.108, -0.264, 11.46]], "sites_fractional": [["Ta", 0.8219, 0.9568, 0.5776], ["Ta", 0.4239, 0.815, 0.216], ["Ta", 0.8237, 0.7508, 0.9884], ["Zr", 0.9228, 0.5503, 0.2297], ["Zr", 0.9534, 0.8877, 0.2551], ["O", 0.8129, 0.34, 0.4974], ["O", 0.1391, 0.758, 0.4671], ["Ta", 0.5052, 0.2212, 0.2631], ["O", 0.8496, 0.7942, 0.6211], ["O", 0.4177, 0.0731, 0.7223], ["O", 0.1453, 0.283, 0.2419], ["O", 0.5798, 0.546, 0.9521], ["O", 0.8542, 0.6215, 0.0792], ["Ta", 0.054, 0.993, 0.972], ["O", 0.2353, 0.1571, 0.4054], ["O", 0.4936, 0.4482, 0.7135], ["O", 0.2883, 0.3941, 0.7528], ["O", 0.0927, 0.6714, 0.919], ["O", 0.5055, 0.6548, 0.2492], ["O", 0.7522, 0.3723, 0.0078], ["O", 0.7526, 0.1045, 0.0408], ["O", 0.1609, 0.9651, 0.8572], ["Ta", 0.0061, 0.6371, 0.7766], ["O", 0.4917, 0.6885, 0.7667], ["Zr", 0.3055, 0.801, 0.5467], ["O", 0.9636, 0.3096, 0.6601], ["Zr", 0.201, 0.5836, 0.017], ["Zr", 0.1824, 0.6633, 0.3066], ["O", 0.2524, 0.4988, 0.3104], ["O", 0.2215, 0.3971, 0.9982], ["O", 0.0696, 0.4945, 0.1317], ["O", 0.9475, 0.0957, 0.9147], ["O", 0.4458, 0.7857, 0.0495], ["O", 0.599, 0.5164, 0.4635], ["O", 0.9398, 0.2658, 0.1183], ["Zr", 0.2035, 0.0793, 0.2255], ["Zr", 0.518, 0.0524, 0.5479], ["O", 0.949, 0.5743, 0.6046], ["O", 0.7873, 0.2594, 0.8213], ["O", 0.567, 0.8975, 0.2374], ["Zr", 0.5664, 0.3714, 0.5637], ["O", 0.8188, 0.0674, 0.7047], ["O", 0.6654, 0.9542, 0.5348], ["O", 0.7077, 0.4015, 0.6872], ["Ta", 0.2557, 0.0155, 0.7294], ["Ta", 0.5216, 0.6981, 0.9286], ["Zr", 0.1134, 0.3104, 0.7772], ["O", 0.3397, 0.6071, 0.9015], ["Ta", 0.6014, 0.5359, 0.3036], ["O", 0.451, 0.8865, 0.5259], ["O", 0.755, 0.5745, 0.2789], ["Ta", 0.102, 0.3167, 0.0832], ["O", 0.5291, 0.2779, 0.8664], ["O", 0.9163, 0.38, 0.3198], ["O", 0.545, 0.1149, 0.1424], ["O", 0.2338, 0.9784, 0.561], ["O", 0.149, 0.1412, 0.0544], ["Zr", 0.6618, 0.3999, 0.8622], ["Zr", 0.6954, 0.0237, 0.1832], ["O", 0.502, 0.1163, 0.3904], ["O", 0.894, 0.8119, 0.4034], ["O", 0.9466, 0.8545, 0.9445], ["O", 0.329, 0.7663, 0.3561], ["O", 0.0248, 0.7169, 0.2269], ["O", 0.9961, 0.9636, 0.547], ["Ta", 0.8469, 0.2188, 0.3605], ["O", 0.8098, 0.8665, 0.1347], ["Ta", 0.8451, 0.229, 0.9824], ["O", 0.8561, 0.6437, 0.8458], ["O", 0.0066, 0.5826, 0.3988], ["O", 0.6945, 0.2009, 0.2952], ["O", 0.307, 0.8542, 0.7232], ["O", 0.2652, 0.1848, 0.8312], ["O", 0.0646, 0.7605, 0.6839], ["O", 0.0105, 0.2135, 0.4398], ["O", 0.3101, 0.619, 0.605], ["O", 0.1653, 0.3869, 0.4946], ["O", 0.564, 0.3864, 0.2244], ["Ta", 0.2664, 0.3402, 0.3704], ["Ta", 0.1055, 0.0857, 0.4957], ["Ta", 0.4013, 0.2585, 0.7637], ["O", 0.0164, 0.3136, 0.9215], ["O", 0.641, 0.2032, 0.5902], ["O", 0.3263, 0.956, 0.2074], ["O", 0.2621, 0.6907, 0.1493], ["O", 0.8615, 0.0566, 0.2751], ["O", 0.8255, 0.1213, 0.4978], ["O", 0.0742, 0.9484, 0.132], ["Ta", 0.9815, 0.7316, 0.5258], ["Ta", 0.8028, 0.2417, 0.6489], ["O", 0.4302, 0.2476, 0.6021], ["Ta", 0.3684, 0.5605, 0.7396], ["O", 0.6667, 0.7853, 0.9422], ["Zr", 0.9897, 0.4176, 0.4961], ["O", 0.1359, 0.1497, 0.6602], ["O", 0.3458, 0.2248, 0.227], ["O", 0.4276, 0.3533, 0.4111], ["O", 0.092, 0.4922, 0.7609], ["O", 0.0921, 0.989, 0.3428]]}, "run_times": ["r²SCAN and HSE06 on the channel's crystal in our DFT code (8 atoms): 8 s on 16 vCPUs (Intel Xeon).", "melt, quench and vibrations of the glass with PET-MAD, 6 runs (99 atoms): 1,758 to 2,033 s each on 4 vCPUs (AMD EPYC).", "r²SCAN relaxation of the glass in our DFT code, 6 runs (99 atoms): 160 to 727 s each on 16 vCPUs (AMD EPYC, Intel Xeon).", "levels of the glass in our DFT code, once with HSE06 and twice with dielectric-dependent PBE0, 6 runs (99 atoms): 276 to 419 s each on 16 vCPUs (AMD EPYC, Intel Xeon).", "melt and quench of the insulator on the channel with PET-MAD, 10 runs (279 atoms): 811 to 1,523 s each on 16 vCPUs (AMD EPYC).", "r²SCAN relaxation of the stack in our DFT code, 10 runs (375 atoms): 249 to 514 s each on 16 vCPUs (Intel Xeon)."]}